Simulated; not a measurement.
{"formula": "La3Zn", "space_group": "P4/mmm", "property": "magnetic moments under pressure", "method": {"name": "r²SCAN, from cells of slightly less and more volume with the shape and atoms relaxed, at 0 K", "program": "dft", "known_error": "In our tests of r²SCAN on three strongly magnetic metals, the net moment's fall with pressure was within 12% of the measured one in two of them, but three times too small in YFe₂, and in 29 crystals whose d ln m/d ln V was 1 or more, another meta-GGA found no magnetic order in half, and typically differed by a factor of two in the rest."}, "caution": "The crystal's structure or ground state is in some doubt; see the notes after the results.", "values": {"log_moment_slope_with_log_volume": 1.39, "hydrostatic_bulk_modulus_GPa": 33.4}, "structure": {"cell": {"a": 3.834, "c": 8.823}, "sites": [["La", "1a", 0, 0, 0], ["La", "2h", 0.5, 0.5, 0.2994], ["Zn", "1b", 0, 0, 0.5]], "relaxed_in": "r²SCAN", "starting_structure": "a calculated one from the Alexandria database"}, "ground_state": {"method": "r²SCAN", "program": "dft", "energy_above_hull_meV_per_atom": 0, "magnetic_order": "antiferromagnetic"}, "notes_on_the_results": {"notes": ["With 2% less and more volume (steps of 0.02 in ln V), and the shape and atoms relaxed, in the same magnetic order, the pressure changes by +0.69 and −0.65 GPa, which is a bulk modulus of 33.4 GPa. Each 1% of volume changes a by 0.29% and c by 0.41%.", "The integral of the spin density's size, which is 0.55 μB per atom, changes by −2.83% when squeezed and by +2.75% when stretched, so d ln m/d ln V is 1.39.", "The remaining notes are on the crystal's structure and ground state.", "DFT often gives a metal weak moments that the real one lacks, so this one's may not be real."]}, "run_times": {"this_property": ["r²SCAN relaxation in a fixed cell, 5 runs (8 atoms, 324 k-points, spin-polarised): from 16 s (1 step) to 26 s (3 steps) on 16 vCPUs, summing to 1.8 min."]}}